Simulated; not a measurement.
{"formula": "RbCaF3", "space_group": "Pm-3m", "property": "relaxed structure and ground state", "method": {"name": "RPBE", "program": "dft", "in_general": "The crystal is relaxed with density functional theory in a plane-wave PAW code, using RPBE, a GGA functional, with spin. DFT starts from a learned potential's guess (PET-MAD or PET-OMat) where that lies near the starting structure, and from the starting structure too where the guess goes far. A few collinear magnetic orders are tried wherever a moment survives, and the relaxation keeps the starting symmetry unless such an order lowers it. All this is at 0 K, for perfectly ordered crystals, without zero-point energy, spin–orbit coupling, a Hubbard U or long-range dispersion forces."}, "values": {"volume_Å3_per_atom": 19.6, "density_g_per_cm3": 3.09, "formation_energy_eV_per_atom": -3.354, "band_gap_eV": 6.41, "least_direct_gap_eV": 6.58, "magnetic_order": "none"}, "structure": {"cell": {"a": 4.61}, "sites": [["Rb", "1a", 0, 0, 0], ["Ca", "1b", 0.5, 0.5, 0.5], ["F", "3c", 0, 0.5, 0.5]], "relaxed_in": "RPBE", "starting_structure": "a measured one from the Crystallography Open Database", "before_relaxation": {"space_group": "Pm-3m", "cell": {"a": 4.445}, "sites": [["Rb", "1a", 0, 0, 0], ["Ca", "1b", 0.5, 0.5, 0.5], ["F", "3c", 0, 0.5, 0.5]]}}, "measured": ["Measured at an unlisted temperature: a = 4.445 Å (Journal of Physics C 14, 1713, 1981; COD 1530112). The relaxed volume is 11.6% larger."], "notes_on_the_results": {"notes": ["Relaxed RbCaF₃: space group Pm-3m, 5 atoms in the primitive cell, 19.60 Å³ per atom, 3.09 g/cm³", "Neighbours: Rb has 12 F at 3.26 Å [RbF₁₂ cuboctahedron]. Ca has 6 F at 2.31 Å [CaF₆ octahedron]. F has 2 Ca at 2.31 Å (180° apart) and 4 Rb at 3.26 Å. The shortest Rb–Ca distance is 3.99 Å.", "Formation energy: −3.354 eV per atom, from bcc Rb (space group Im-3m), fcc Ca (space group Fm-3m) and F₂ molecules.", "Magnetism: no moments survive from a start with parallel spins.", "Band gap (RPBE): 6.41 eV, indirect, from R to Γ. The least direct gap is 6.58 eV, at Γ."]}, "run_times": {"this_calculation": ["RPBE single point, 2 runs (5 atoms): 3 s (500 k-points) and 4 s (5×5×5 k-mesh, spin-polarised) on 4 vCPUs (Intel Xeon).", "RPBE relaxation (5 atoms, 5×5×5 k-mesh, 5 steps): 4 s on 4 vCPUs (Intel Xeon).", "RPBE single point with band energies, 2 runs (5 atoms, 5×5×5 k-mesh): 3 s (bands at 52 k-points) and 3 s (bands at 16 k-points) on 4 vCPUs (Intel Xeon).", "Together these used 68 vCPU-seconds."]}}